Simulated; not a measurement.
{"property": "migration barrier, by several methods", "host": "ZnSe", "host_structure": "zinc-blende", "defect": "interstitial P", "charge": -1, "unpaired_electrons": 0, "definition": "The highest point of the lowest path that was found on which the guest can travel without end in at least one direction, counted from the defect's lowest form (a form is a relaxed local minimum), at a fixed charge and spin. As for diffusion in equilibrium, the path needn't pass through that form, though a guest that starts there has to get out of it first. The guest may take a host atom's site while that atom stays beside it (within 3.3 Å for the lowest form, unless the path has a lower one, and about 4.7 Å on the way, or 0.3 Å more in the larger cell). It leaves out the energy to form the defect, and any trapping at others. That path is r²SCAN's, for travel in all three dimensions. A rough first look in r²SCAN tried the charges +3, +1, 0 and −1. This one was taken as the lowest of those over part of the gap. It needn't be the stable one at a given Fermi level.", "in_every_method": "The structures are r²SCAN's, in fixed supercells on the host's r²SCAN lattice, and the other methods' values are at those. A method shares the doubts of those that it builds on. There is no zero-point, thermal or spin–orbit term, and the two functionals have no added dispersion term. The values are for supercells with no spin polarisation, and a state with opposite moments on two parts of the defect can be lower. A charged cell has a uniform background, and no correction, which would nearly cancel in a barrier.", "check_against_measurements": "Only the two functionals were set against measurements of anything like this defect. The search can miss a lower form or path, which no later method would mend, and a measured barrier can include trapping or be along a harder direction.", "methods": [{"method": "r²SCAN", "program": "dft", "how": "Plane-wave PAW DFT, on the host's r²SCAN lattice, with the supercell fixed and all atoms free. Forms were relaxed from many starts and joined by climbing-image elastic bands, in r²SCAN at 420 eV, in 64 sites with 2×2×2 k-points. The search then went on from its low forms and hops in 128 sites with one mean-value k-point. In all it took 107 relaxations and 75 bands in r²SCAN. r²SCAN's barrier is from single points on the deciding structures, at 520 eV with 2×2×2 k-points. Those runs were made earlier, and aren't among the times below.", "known_error": "It missed 10 loosely measured barriers of interstitials, most in nitrides, by 0.43 eV on average (at worst 1.15 too low).", "barrier_eV": 0.78}, {"method": "HSE06", "program": "dft", "how": "r²SCAN's value, plus the change from r²SCAN to HSE06 in self-consistent single points, in 64 sites at 520 eV with 2×2×2 k-points.", "known_error": "With its own structures it did about as well as r²SCAN on those.", "barrier_eV": 0.78}, {"method": "RPA+ on r²SCAN's orbitals", "program": "dft", "how": "r²SCAN's value, plus the change from r²SCAN to exact exchange with random-phase correlation and a local short-range correction, evaluated once on r²SCAN's orbitals. That is for the whole cell of 64 sites at 500 eV, without the cores' correlation, at the one k-point (½, ½, 0).", "known_error": "It wasn't checked on this sort of defect, and was no nearer than r²SCAN to other guests' measured barriers. Another k-point moved its change by up to 0.24 eV in a test with a small gap, and by 0.03 or less in four others.", "barrier_eV": 0.76, "each_run_with_its_scf": ["32.3 minutes on 32 vCPUs, with 25 GiB", "33.1 minutes on 32 vCPUs, with 25 GiB"]}, {"method": "RPA+ on HSE06's orbitals", "program": "dft", "how": "HSE06's value, plus the change from HSE06 to exact exchange with random-phase correlation and a local short-range correction, evaluated once on HSE06's orbitals. That is for the whole cell of 64 sites at 500 eV, without the cores' correlation, at the one k-point (½, ½, 0).", "known_error": "It wasn't checked on this sort of defect, and was no nearer than r²SCAN to other guests' measured barriers. Other k-points moved its change by up to 0.05 eV in five hops in Si and Ge.", "barrier_eV": 0.76, "each_run_with_its_scf": ["40.2 minutes on 32 vCPUs, with 33 GiB", "43.3 minutes on 32 vCPUs, with 33 GiB"]}, {"method": "CCSD(T) embedded in RPA+", "program": "dft", "how": "The value in RPA+ on HSE06's orbitals, plus the change when coupled cluster with singles, doubles and perturbative triples replaces it for a region around the defect, in the same cell and at the same k-point. It keeps about 8 to 11 virtual natural orbitals for each occupied one, with an MP2 correction for more. The rest of the crystal stays in RPA+.", "known_error": "It wasn't checked on this sort of defect, and was no nearer than r²SCAN to other guests' measured barriers. A larger region or more virtual orbitals moved it by up to 0.03 eV in five simple closed-shell hops.", "why_null": "It wasn't run, since a region of whole shells, with all the nearest neighbours of the atoms that change, would have over about 48 occupied orbitals, the limit that was set for these machines' memory.", "barrier_eV": null}], "structures": {"about": "r²SCAN's places in the smaller cell, in Å, of the atoms near the change, at the minimum and then at the saddle, where like atoms are paired by nearness. The saddle needn't lie beside the minimum, so the arrows needn't show a single hop, and an atom's periodic image may be nearer to the guest than the place that is shown.", "unit_cell_ang": [[5.666, 0.0, 0.0], [0.0, 5.666, 0.0], [0.0, 0.0, 5.666]], "supercell_ang": [[0.0, -11.332, 0.0], [-11.332, 0.0, 0.0], [0.0, 0.0, -11.332]], "atoms": ["P 0.00 0.00 0.00 → -0.10 0.04 0.55", "Zn -1.82 -1.90 3.76 → -1.25 -1.26 2.90", "Se -0.20 -1.59 -1.56 → -0.19 -1.35 -1.26", "Zn -1.86 0.91 0.91 → -2.03 1.13 0.99", "Zn 1.09 1.07 -1.73 → 0.91 0.85 -1.71", "Zn 1.10 -1.73 1.07 → 1.20 -1.88 1.13", "Se -3.27 -0.49 2.35 → -3.42 -0.40 2.31", "Se -0.39 -3.27 2.33 → -0.33 -3.41 2.30", "Se -0.41 -0.48 5.19 → -0.38 -0.44 5.07", "Se -3.29 -3.33 5.13 → -3.16 -3.21 5.04", "Se -0.39 2.36 2.36 → -0.41 2.48 2.45"]}, "run_times": ["r²SCAN single point, in the DFT code, 2 runs (65 atoms): 38 to 42 s each on 16 vCPUs (AMD EPYC).", "HSE06 single point, in the DFT code, 2 runs (65 atoms): 186 to 236 s each on 16 vCPUs (AMD EPYC).", "RPA+ single point on r²SCAN's orbitals, in the DFT code, 2 runs (65 atoms): 1,940 to 1,988 s each on 32 vCPUs (AMD EPYC).", "RPA+ single point on HSE06's orbitals, in the DFT code, 2 runs (65 atoms): 2,412 to 2,598 s each on 32 vCPUs (AMD EPYC)."]}